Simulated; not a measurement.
{"formula": "K3CeU3Se8", "space_group": "R-3m", "property": "magnetic ground state among collinear orders", "method": {"name": "r²SCAN+rVV10", "program": "dft", "known_error": "On compounds of Ce, Yb and the actinides in our tests, it told rightly whether a magnet has a net moment or is an antiferromagnet in 29 of 41, and gave moments to 30 of 43 that have no magnetic order. Its competing phases and elements may have used any of our builds. Put on one zero, their energies agreed within 0.13 meV per atom in nine of ten, but about one magnetic run in fifty ended in another state."}, "notes": ["The moments are spins alone, and a site's is that within a sphere whose radius is about 0.4 of its atom's shortest bond.", "A label such as Se1 counts that element's sites, in the structure's order.", "The polarisation is averaged over about 0.1 eV.", "r²SCAN leaves the 4f electron of trivalent Ce at the Fermi level, which can make an insulator a metal. A partly filled 4f shell has several states in r²SCAN, and a calculation can end in one that is up to 0.1 eV per atom above the lowest.", "A partly filled 5f shell has several states in r²SCAN, and a calculation can end in one that is up to 0.1 eV per atom above the lowest, with another gap and another ranking of the magnetic orders.", "The moments on uranium are the spins alone, without the orbital moment, which opposes the spin and is usually as large or larger. The real moments on uranium, and their order, may be quite different, or they may vanish.", "r²SCAN+rVV10 can give a metal moments that are too large, or that the real one lacks, and can choose the wrong order.", "The moment on Ce is the spin alone, without the orbital moment, which opposes the spin and is usually larger."], "caution": "Some of these results are doubtful; see the notes after them.", "structure": {"cell": {"a": 8.533, "c": 22.748}, "sites": [["K", "9d", 0.5, 0, 0.5], ["Ce", "3a", 0, 0, 0], ["U", "9e", 0.5, 0, 0], ["Se", "6c", 0, 0, 0.2632], ["Se", "18h", 0.1631, 0.8369, 0.5969]], "relaxed_in": "r²SCAN+rVV10", "starting_structure": "a calculated one from the Alexandria database"}, "values": {"magnetic_order": "ferromagnetic", "kind_of_order_is_decided_in_this_method": false, "net_moment_μB_per_formula_unit": 9.0, "magnetisation_T": 0.22, "site_moments_μB": {"Ce": 1.02, "U": 2.46, "Se1": -0.05, "Se2": -0.05}, "spin_polarisation_at_fermi_level_percent": 100, "whole_band_gap_of_the_insulating_spin_eV": 2.75, "list_of_orders_from_another_structure_or_filling": [{"order": "spins opposed in none of the U–U pairs at 4.27 Å, none at 7.38 Å and all of the Ce–U pairs at 7.97 Å", "energy_meV_per_magnetic_atom": -1.5}, {"order": "parallel spins", "energy_meV_per_magnetic_atom": 0}, {"order": "parallel spins with another filling of the orbitals", "energy_meV_per_magnetic_atom": 9.5}]}, "ground_state": {"method": "r²SCAN+rVV10", "program": "dft", "energy_above_hull_meV_per_atom": 17}, "notes_on_the_results": {"notes": ["By their coarse meshes of k-points, the list's energies can be several meV off.", "The runs in the list of orders had another structure, spin state or filling of the orbitals than the ground state, so their energies don't measure the coupling of its spins.", "The magnetic order is undecided, since the lowest states are too close to rank with confidence. One of them has opposed spins and no net moment, and the values are for another.", "This is the lowest state found from 18 collinear starts. The list's distances and energies, per Ce or U atom, are from rougher runs with fewer k-points, on one structure close to the final one. With the two compared states relaxed and with the full k-points, the best other state lies 0.1 meV per Ce or U atom higher. The list leaves out further states, from +36 up.", "Parallel spins gain 57 meV per Ce or U atom on leaving the crystal's symmetry, under which the electrons share a degenerate level's orbitals equally. That comes from filling some of those orbitals rather than others, together with the distortion, and mostly from the filling if the atoms hardly move.", "Spin–orbit coupling, which the search of orders leaves out, splits an f shell's levels by itself, so the real crystal may gain nothing by distorting.", "A distortion to a lower symmetry strains the crystal by up to 0.2%, which is averaged out in the structure that is given.", "It is a half-metal, with its gap in the minority spin. r²SCAN puts the filled 5f levels of uranium too high and the empty ones too low, which can close a gap, and then makes its magnetic order and spin polarisation unreliable.", "Its bands and formation energy have no values with spin–orbit coupling, since the further runs for that didn't find the crystal's magnetic state again.", "The sizes of their spin moments in μB with the coupling, and in brackets without it, are: Ce 1.01 (0.98), U 2.32 (2.46), net 8.66 (7.00) per formula unit."]}}